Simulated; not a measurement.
{"subject": "Diffusion of C along the Σ3 (110) twist boundary of W (bcc)", "series": ["Solutes and the host's own atoms diffusing along the Σ3 (110) twist boundary of W (bcc), in which the moving element changes", "Diffusion of C along grain boundaries of W (bcc), in which the boundary changes", "Diffusion of C along the Σ3 (110) twist boundary of metals, in which the host changes"], "method": "Plane-wave PAW r²SCAN, at a cutoff of 390 eV, with no spin–orbit coupling, zero-point energy, tunnelling or entropy. The periodic cell has 156 sites and one defect, 9.5 Å from its images. Its size is fixed, as are the atoms at its second boundary, 15.9 Å away on one side and 13.4 Å on the other side. The perfect crystal's cell has 128 sites, and meshes that are about as dense. A learned potential proposed the defect's forms and the hops between them, some of several atoms at once, within about 4.5 Å of the boundary. An optimiser of ours then relaxed on r²SCAN's forces the forms that might be lowest, and the forms and saddles of the lowest routes, aiming at 0.03 eV/Å, on 4 k-points and with a Gaussian smearing of 0.25 eV. Those runs had no spin. Hops in which atoms pass from site to site in a ring round the cell were left out. Each relaxed hop was traced from end to end, in steps that move no atom by more than about 1 Å, so a short one may have no points but its ends and its top. No frequencies were calculated. Each energy is a single point on 25 k-points, with a search for lower electronic states, extrapolated from a smearing of 0.15 eV. There the program solves a few k-points and interpolates to the rest, and the search's trials take a coarser mesh. The other methods are such single points on r²SCAN's deciding structures, on 25 k-points, scaled to their own volume of W: PBEsol (390 eV, lengths × 0.9952) and RPBE (390 eV, lengths × 1.0091). Lengths, charges and moments are r²SCAN's. A route is a chain of hops that carries C on without end, at least partly along the named direction, and its migration barrier is its highest point over that defect's lowest form. Each activation energy counts from the lowest state in its own cell, so where the boundary binds the mover it can have a higher one than the crystal and still carry more. An activation energy adds the cost of forming that defect from the lowest state of C in the same cell, with the host's atoms taken from or given to the perfect crystal. C was made to travel only as an interstitial.", "known_errors": "In random cases without a gap, a second search, twice as hard and on another potential, changed the easiest direction's value by 0.03 eV on average (2% of the mean value), and by over 0.1 eV in 4 of 32, and the other direction's by 0.02 eV on average (1% of the mean value), and by over 0.1 eV in 3 of 32. In tests, mostly of metals' grain boundaries, a new search in a cell of about twice the area changed the easiest direction's value by 0.15 eV on average (8% of the mean value), and by over 0.1 eV in 7 of 12, and the other direction's by 0.13 eV on average (6% of the mean value), and by over 0.1 eV in 3 of 11. One ordered boundary or interface at 0 K isn't a real one, which is more disordered and has many routes.", "lab_check": "This sort missed its lab check, of activation energies in metals. Differences between guests in one metal were off by 0.41 eV, or 148% of their measured size. Differences between metals' self-diffusion were off by 0.50 eV, or 54% of their measured size. Most guests' measurements are of the triple product, which includes segregation, and were compared with the route's top over the guest in the perfect crystal. The median of three of our higher-energy boundaries stood for a polycrystal. Each was taken in its easiest direction, though a real polycrystal needs the harder ones too.", "clean_boundary": {"method": "r²SCAN", "crystal": "bcc", "sigma": 3, "disorientation_deg": 60.0, "energy_J_m2": 0.885, "excess_volume_A": 0.08, "work_of_separation_J_m2": 6.17, "roomiest_hole_radius_A": 1.96, "roomiest_hole_radius_in_the_bulk_A": 1.77, "repeat_in_coincidence_cells": 1, "found_by": "A search of 3,055 trials on interatomic potentials, ranked by the learned PET-MAD, varied the grains' slide, the boundary's number of atoms and its repeat, at the crystal's composition. r²SCAN relaxed the lowest candidates, and this is the lowest of those that ended soundly, or the simplest that ties with it."}, "doubts": ["Some of these results are doubtful; see the notes after them."], "in_the_perfect_crystal": [{"defect": "C on a site", "searched": {"PET-MAD": {"starts": 5, "forms": 1}, "r²SCAN": {"forms": 1}}, "forms": [{"form": "A", "C": {"neighbours_A": {"W": [2.12, 2.14, 2.14, 2.14, 2.14]}, "next_atom_beyond_those_A": 3.44, "Voronoi_volume_A3": 13.2, "from_the_nearest_W_site_A": 1.32, "Bader_charge_e": -1.48}, "over_the_lowest_form_eV": {"r²SCAN": 0.0}}], "lowest_form_over_the_lowest_state_of_C_here_eV": {"r²SCAN": 1.44, "PBEsol": 1.27, "RPBE": 1.24}}, {"defect": "C as an interstitial", "searched": {"PET-MAD": {"starts": 18, "forms": 1, "paths": 8}, "r²SCAN": {"forms": 1, "paths": 1}}, "forms": [{"form": "A", "C": {"neighbours_A": {"W": [1.93, 1.93, 2.2, 2.2, 2.2, 2.2]}, "next_atom_beyond_those_A": 3.55, "Voronoi_volume_A3": 9.3, "Bader_charge_e": -1.72}, "over_the_lowest_form_eV": {"r²SCAN": 0.0}}], "lowest_form_over_the_lowest_state_of_C_here_eV": {"r²SCAN": 0.0, "PBEsol": 0.0, "RPBE": 0.0}, "main_hops": [{"hop": 1, "between_forms": ["A", "A"], "atoms_that_move_A": [["C", 1.58]], "C_at_the_top": {"neighbours_A": {"W": [1.98, 1.98, 1.98, 1.99]}, "next_atom_beyond_those_A": 2.84, "Voronoi_volume_A3": 10.2, "Bader_charge_e": -1.51}, "top_over_its_two_ends_eV": {"r²SCAN": [1.61, 1.61]}, "top_over_the_lowest_form_eV": {"r²SCAN": 1.61}}], "lowest_route_in_any_direction": {"hops_in_a_repeat": 2, "repeat_A": 3.17, "highest_hop": 1, "migration_barrier_eV": {"r²SCAN": 1.61, "PBEsol": 1.56, "RPBE": 1.48}}}], "at_the_boundary": [{"defect": "C on a site", "searched": {"PET-MAD": {"starts": 28, "forms": 12}, "r²SCAN": {"forms": 2}}, "forms": [{"form": "A", "C": {"height_A": 1.23, "neighbours_A": {"W": [2.09, 2.1, 2.13, 2.16, 2.16]}, "next_atom_beyond_those_A": 3.39, "Voronoi_volume_A3": 13.0, "from_the_nearest_W_site_A": 1.4, "Bader_charge_e": -1.53}, "over_the_lowest_form_eV": {"r²SCAN": 0.0}}], "lowest_form_over_the_lowest_state_of_C_here_eV": {"r²SCAN": 2.2, "PBEsol": 2.14, "RPBE": 2.01}}, {"defect": "C as an interstitial", "searched": {"PET-MAD": {"starts": 160, "forms": 39, "paths": 791}, "r²SCAN": {"forms": 14, "paths": 13, "further_tops_looked_at": 56}}, "forms": [{"form": "A", "C": {"height_A": 0.08, "neighbours_A": {"W": [2.04, 2.04, 2.06, 2.06, 2.23, 2.23]}, "next_atom_beyond_those_A": 3.31, "Voronoi_volume_A3": 9.4, "Bader_charge_e": -1.72}, "over_the_lowest_form_eV": {"r²SCAN": 0.0}}, {"form": "B", "C": {"height_A": 1.05, "neighbours_A": {"W": [1.97, 1.97, 2.17, 2.17, 2.21, 2.23]}, "next_atom_beyond_those_A": 3.56, "Voronoi_volume_A3": 9.5, "Bader_charge_e": -1.74}, "over_the_lowest_form_eV": {"r²SCAN": 0.59}}, {"form": "C", "C": {"height_A": 1.22, "neighbours_A": {"W": [1.96, 1.96, 2.17, 2.17, 2.21, 2.23]}, "next_atom_beyond_those_A": 3.56, "Voronoi_volume_A3": 9.5, "Bader_charge_e": -1.74}, "over_the_lowest_form_eV": {"r²SCAN": 0.6}}, {"form": "D", "C": {"height_A": 0.07, "neighbours_A": {"W": [1.96, 1.97, 2.14, 2.17, 2.22, 2.28]}, "next_atom_beyond_those_A": 3.14, "Voronoi_volume_A3": 9.6, "Bader_charge_e": -1.69}, "over_the_lowest_form_eV": {"r²SCAN": 0.75}}, {"form": "E", "C": {"height_A": 0.07, "neighbours_A": {"W": [1.96, 1.97, 2.14, 2.17, 2.22, 2.29]}, "next_atom_beyond_those_A": 3.14, "Voronoi_volume_A3": 9.6, "Bader_charge_e": -1.7}, "over_the_lowest_form_eV": {"r²SCAN": 0.75}}, {"form": "F", "C": {"height_A": 0.1, "neighbours_A": {"W": [1.96, 1.97, 2.14, 2.17, 2.22, 2.28]}, "next_atom_beyond_those_A": 3.14, "Voronoi_volume_A3": 9.6, "Bader_charge_e": -1.7}, "over_the_lowest_form_eV": {"r²SCAN": 0.75}}, {"form": "G", "C": {"height_A": 0.1, "neighbours_A": {"W": [1.96, 1.98, 2.14, 2.17, 2.22, 2.28]}, "next_atom_beyond_those_A": 3.14, "Voronoi_volume_A3": 9.6, "Bader_charge_e": -1.7}, "over_the_lowest_form_eV": {"r²SCAN": 0.75}}], "lowest_form_over_the_lowest_state_of_C_here_eV": {"r²SCAN": 0.0, "PBEsol": 0.0, "RPBE": 0.0}, "main_hops": [{"hop": 1, "between_forms": ["C", "F"], "atoms_that_move_A": [["C", 1.65]], "C_at_the_top": {"height_A": 0.61, "neighbours_A": {"W": [1.98, 2.01, 2.01, 2.07]}, "next_atom_beyond_those_A": 2.57, "Voronoi_volume_A3": 10.3, "Bader_charge_e": -1.52}, "top_over_its_two_ends_eV": {"r²SCAN": [1.58, 1.43]}, "top_over_the_lowest_form_eV": {"r²SCAN": 2.18}}, {"hop": 2, "between_forms": ["G", "C"], "atoms_that_move_A": [["C", 1.66]], "C_at_the_top": {"height_A": 0.61, "neighbours_A": {"W": [1.98, 2.01, 2.02, 2.07]}, "next_atom_beyond_those_A": 2.57, "Voronoi_volume_A3": 10.3, "Bader_charge_e": -1.52}, "top_over_its_two_ends_eV": {"r²SCAN": [1.43, 1.58]}, "top_over_the_lowest_form_eV": {"r²SCAN": 2.19}}, {"hop": 3, "between_forms": ["D", "B"], "atoms_that_move_A": [["C", 1.63]], "C_at_the_top": {"height_A": 0.45, "neighbours_A": {"W": [1.99, 2.01, 2.01, 2.07]}, "next_atom_beyond_those_A": 2.57, "Voronoi_volume_A3": 10.3, "Bader_charge_e": -1.52}, "top_over_its_two_ends_eV": {"r²SCAN": [1.44, 1.6]}, "top_over_the_lowest_form_eV": {"r²SCAN": 2.19}}, {"hop": 4, "between_forms": ["E", "B"], "atoms_that_move_A": [["C", 1.64]], "C_at_the_top": {"height_A": 0.45, "neighbours_A": {"W": [1.98, 2.01, 2.02, 2.07]}, "next_atom_beyond_those_A": 2.57, "Voronoi_volume_A3": 10.3, "Bader_charge_e": -1.52}, "top_over_its_two_ends_eV": {"r²SCAN": [1.44, 1.6]}, "top_over_the_lowest_form_eV": {"r²SCAN": 2.19}}, {"hop": 5, "between_forms": ["F", "G"], "atoms_that_move_A": [["C", 1.5]], "C_at_the_top": {"height_A": 0.14, "neighbours_A": {"W": [1.99, 1.99, 2.0, 2.0]}, "next_atom_beyond_those_A": 2.83, "Voronoi_volume_A3": 10.6, "Bader_charge_e": -1.5}, "top_over_its_two_ends_eV": {"r²SCAN": [1.78, 1.78]}, "top_over_the_lowest_form_eV": {"r²SCAN": 2.53}}], "lowest_route_along_[1-12]": {"hops_in_a_repeat": 8, "repeat_A": {"[1-12]": 7.76, "[1-1-1]": 0.0}, "highest_hop": 4, "migration_barrier_eV": {"r²SCAN": 2.19, "PBEsol": 2.17, "RPBE": 2.05}}, "lowest_route_along_[1-1-1]": {"hops_in_a_repeat": 3, "repeat_A": {"[1-12]": 0.0, "[1-1-1]": 2.74}, "highest_hop": 5, "migration_barrier_eV": {"r²SCAN": 2.53, "PBEsol": 2.53, "RPBE": 2.37}}}], "result": {"in the perfect crystal": {"carried_in_r²SCAN_by": "C as an interstitial", "activation_energy_eV": {"r²SCAN": 1.61, "PBEsol": 1.56, "RPBE": 1.48}}, "along [1-12]": {"carried_in_r²SCAN_by": "C as an interstitial", "activation_energy_eV": {"r²SCAN": 2.19, "PBEsol": 2.17, "RPBE": 2.05}}, "along [1-1-1]": {"carried_in_r²SCAN_by": "C as an interstitial", "activation_energy_eV": {"r²SCAN": 2.53, "PBEsol": 2.53, "RPBE": 2.37}}, "segregation_energy_eV_negative_if_bound": {"r²SCAN": -1.62, "PBEsol": -1.57, "RPBE": -1.48}, "easiest_top_over_the_lowest_state_in_the_perfect_crystal_eV": {"r²SCAN": 0.58, "PBEsol": 0.6, "RPBE": 0.58}, "easiest_direction_less_the_perfect_crystal_eV": {"r²SCAN": 0.59, "PBEsol": 0.61, "RPBE": 0.58}, "agreement": "The methods agree on the sign. In r²SCAN, PBEsol and RPBE the activation energy is higher along the boundary. They span 0.03 eV, or 5% of the largest.", "with_the_segregation_energy_counted": {"about": "That difference plus the segregation energy is the change in the activation energy of the flux of C, while it's dilute and in equilibrium with the perfect crystal. A strongly bound one soon fills its sites, and then gains less.", "easiest_direction_less_the_perfect_crystal_eV": {"r²SCAN": -1.03, "PBEsol": -0.96, "RPBE": -0.9}, "agreement": "The methods agree on the sign. In r²SCAN, PBEsol and RPBE that flux has a lower activation energy along the boundary. They span 0.13 eV, or 13% of the largest."}, "log10_rates": {"about": "The common logarithm of (kT/h) exp(−E/kT), per second, with that activation energy as E. The prefactor is assumed, and entropies and correlation are left out, so it may be off by a few powers of ten.", "at_100_C": {"easiest direction": {"r²SCAN": -16.7, "PBEsol": -16.4, "RPBE": -14.8, "spread": 1.9}, "perfect crystal": {"r²SCAN": -8.9, "PBEsol": -8.2, "RPBE": -7.1, "spread": 1.8}}, "at_400_C": {"easiest direction": {"r²SCAN": -3.2, "PBEsol": -3.1, "RPBE": -2.2, "spread": 1.0}, "perfect crystal": {"r²SCAN": 1.1, "PBEsol": 1.5, "RPBE": 2.1, "spread": 1.0}}}}, "structures": {"of": "C as an interstitial, at the boundary, relaxed in r²SCAN", "cell_A": [[7.7624, 5.4888, 0.0], [-7.7624, 5.4888, 0.0], [3.8812, 0.0, 29.2921]], "boundary_at_z_A": 14.65, "symbols": "W W W W W W W W W W W W W W W W W W W W W W W W W W W W W W W W W W W W W W W W W W W W W W W W W W W W W W W W W W W W W W W W W W W W W W W W W W W W W W W W W W W W W W W W W W W W W W W W W W W W W W W W W W W W W W W W W W W W W W W W W W W W W W W W W W W W W W W W W W W W W W W W W W W W W W W W W W W W C", "lowest_form_A": [[10.36, 1.82, 26.9], [5.17, 0.93, 26.9], [7.76, 0.0, 26.98], [3.88, 0.0, 29.22], [6.48, 0.93, 29.29], [9.05, 1.82, 29.29], [10.36, 4.56, 26.9], [5.17, 3.67, 26.9], [7.76, 2.74, 26.98], [3.88, 2.74, 29.22], [6.48, 3.67, 29.29], [9.05, 4.56, 29.29], [10.36, 7.31, 26.9], [5.17, 6.42, 26.9], [7.76, 5.49, 26.98], [3.88, 5.49, 29.22], [6.48, 6.42, 29.29], [9.05, 7.31, 29.29], [10.36, 10.05, 26.9], [5.17, 9.16, 26.9], [7.76, 8.23, 26.98], [3.88, 8.23, 29.22], [6.48, 9.16, 29.29], [9.05, 10.05, 29.29], [1.3, 1.83, 2.2], [6.48, 0.92, 2.2], [3.88, 0.0, 2.22], [7.77, 0.0, 4.43], [5.19, 1.83, 4.44], [2.6, 0.92, 4.44], [6.48, 0.91, 6.67], [1.3, 1.83, 6.67], [3.9, 0.0, 6.67], [2.6, 0.92, 8.9], [5.2, 1.83, 8.91], [7.78, 0.0, 8.91], [3.9, -0.01, 11.12], [6.49, 0.92, 11.14], [9.07, 1.83, 11.15], [5.2, 1.84, 13.36], [2.68, 1.04, 13.28], [7.77, -0.0, 13.44], [3.85, -0.04, 15.68], [9.04, 0.91, 15.76], [6.47, 1.81, 15.76], [2.58, 1.84, 17.99], [5.15, 0.9, 17.97], [7.75, -0.0, 17.99], [3.87, -0.0, 20.22], [6.45, 1.82, 20.22], [9.04, 0.91, 20.22], [5.17, 0.91, 22.46], [10.34, 1.82, 22.46], [7.75, -0.0, 22.46], [3.88, -0.0, 24.68], [9.05, 0.91, 24.7], [6.47, 1.83, 24.7], [1.3, 4.57, 2.2], [6.48, 3.66, 2.2], [3.88, 2.74, 2.22], [7.77, 2.74, 4.43], [5.19, 4.57, 4.44], [2.59, 3.66, 4.44], [6.48, 3.66, 6.68], [1.3, 4.58, 6.67], [3.9, 2.74, 6.67], [2.6, 3.66, 8.91], [5.2, 4.57, 8.91], [7.78, 2.74, 8.92], [3.91, 2.76, 11.12], [6.5, 3.66, 11.15], [9.08, 4.57, 11.14], [5.18, 4.56, 13.37], [2.61, 3.71, 13.36], [7.76, 2.7, 13.44], [3.87, 2.74, 15.69], [9.01, 3.64, 15.81], [6.46, 4.56, 15.77], [2.58, 4.57, 17.98], [5.15, 3.65, 17.98], [7.73, 2.73, 18.02], [3.87, 2.74, 20.22], [6.45, 4.57, 20.23], [9.04, 3.65, 20.23], [5.17, 3.66, 22.46], [10.34, 4.57, 22.46], [7.75, 2.74, 22.47], [3.88, 2.74, 24.68], [9.05, 3.66, 24.7], [6.47, 4.57, 24.7], [1.3, 7.32, 2.2], [6.48, 6.4, 2.2], [3.88, 5.49, 2.22], [7.77, 5.49, 4.43], [5.19, 7.32, 4.44], [2.59, 6.41, 4.44], [6.48, 6.4, 6.67], [1.3, 7.32, 6.67], [3.9, 5.49, 6.67], [2.6, 6.4, 8.91], [5.2, 7.31, 8.91], [7.78, 5.49, 8.91], [3.9, 5.49, 11.13], [6.5, 6.4, 11.16], [9.06, 7.33, 11.14], [5.18, 7.3, 13.36], [2.61, 6.4, 13.36], [7.8, 5.46, 13.45], [3.88, 5.48, 15.69], [8.97, 6.53, 15.85], [6.45, 7.32, 15.77], [2.57, 7.32, 17.98], [5.16, 6.4, 17.98], [7.74, 5.48, 18.01], [3.87, 5.49, 20.22], [6.45, 7.32, 20.22], [9.04, 6.4, 20.23], [5.17, 6.4, 22.46], [10.34, 7.32, 22.46], [7.75, 5.49, 22.46], [3.88, 5.49, 24.68], [9.05, 6.4, 24.7], [6.47, 7.32, 24.7], [1.3, 10.06, 2.2], [6.48, 9.15, 2.2], [3.89, 8.23, 2.22], [7.77, 8.23, 4.43], [5.19, 10.06, 4.44], [2.59, 9.15, 4.44], [6.48, 9.15, 6.67], [1.31, 10.06, 6.67], [3.9, 8.23, 6.67], [2.6, 9.15, 8.9], [5.2, 10.06, 8.91], [7.78, 8.23, 8.91], [3.91, 8.22, 11.11], [6.49, 9.14, 11.15], [9.07, 10.06, 11.15], [5.19, 10.05, 13.36], [2.63, 9.14, 13.32], [7.78, 8.23, 13.44], [3.88, 8.18, 15.69], [9.04, 9.19, 15.76], [6.46, 10.05, 15.76], [2.57, 10.06, 17.99], [5.15, 9.15, 17.97], [7.74, 8.24, 18.01], [3.87, 8.23, 20.21], [6.45, 10.06, 20.22], [9.04, 9.15, 20.22], [5.17, 9.15, 22.46], [10.34, 10.06, 22.46], [7.75, 8.23, 22.47], [3.88, 8.23, 24.68], [9.05, 9.15, 24.7], [6.47, 10.06, 24.7], [1.94, -0.35, 14.56]], "top_of_the_easiest_route_A": [[10.36, 1.82, 26.9], [5.17, 0.93, 26.9], [7.76, 0.0, 26.98], [3.88, 0.0, 29.22], [6.48, 0.93, 29.29], [9.05, 1.82, 29.29], [10.36, 4.56, 26.9], [5.17, 3.67, 26.9], [7.76, 2.74, 26.98], [3.88, 2.74, 29.22], [6.48, 3.67, 29.29], [9.05, 4.56, 29.29], [10.36, 7.31, 26.9], [5.17, 6.42, 26.9], [7.76, 5.49, 26.98], [3.88, 5.49, 29.22], [6.48, 6.42, 29.29], [9.05, 7.31, 29.29], [10.36, 10.05, 26.9], [5.17, 9.16, 26.9], [7.76, 8.23, 26.98], [3.88, 8.23, 29.22], [6.48, 9.16, 29.29], [9.05, 10.05, 29.29], [1.3, 1.78, 2.2], [6.48, 0.87, 2.2], [3.89, -0.05, 2.22], [7.77, -0.08, 4.43], [5.19, 1.74, 4.44], [2.6, 0.83, 4.44], [6.49, 0.79, 6.67], [1.31, 1.7, 6.67], [3.9, -0.13, 6.68], [2.61, 0.74, 8.91], [5.2, 1.66, 8.92], [7.78, -0.17, 8.91], [3.9, -0.21, 11.14], [6.5, 0.71, 11.15], [9.08, 1.63, 11.14], [5.2, 1.53, 13.41], [2.6, 0.69, 13.38], [7.85, -0.26, 13.28], [3.85, 0.18, 15.74], [9.31, 1.37, 15.66], [6.42, 2.11, 15.86], [2.58, 2.02, 17.98], [5.17, 1.06, 17.99], [7.76, 0.18, 17.97], [3.88, 0.13, 20.23], [6.47, 1.96, 20.22], [9.05, 1.04, 20.21], [5.18, 1.0, 22.46], [10.35, 1.91, 22.46], [7.76, 0.09, 22.46], [3.88, 0.04, 24.68], [9.05, 0.96, 24.7], [6.47, 1.87, 24.7], [1.3, 4.53, 2.2], [6.48, 3.61, 2.2], [3.89, 2.7, 2.22], [7.77, 2.66, 4.43], [5.19, 4.49, 4.44], [2.6, 3.58, 4.44], [6.49, 3.53, 6.67], [1.31, 4.45, 6.67], [3.9, 2.61, 6.68], [2.62, 3.49, 8.9], [5.2, 4.4, 8.92], [7.78, 2.58, 8.92], [3.92, 2.53, 11.16], [6.5, 3.44, 11.17], [9.07, 4.37, 11.16], [5.2, 4.29, 13.4], [2.61, 3.42, 13.38], [7.78, 2.52, 13.43], [3.85, 2.93, 15.74], [9.06, 3.99, 15.73], [6.48, 4.79, 15.75], [2.58, 4.76, 17.96], [5.17, 3.82, 18.0], [7.79, 2.92, 17.99], [3.88, 2.88, 20.21], [6.47, 4.7, 20.22], [9.06, 3.79, 20.23], [5.18, 3.75, 22.46], [10.35, 4.66, 22.46], [7.76, 2.83, 22.46], [3.88, 2.79, 24.68], [9.05, 3.7, 24.7], [6.47, 4.62, 24.7], [1.3, 7.27, 2.2], [6.48, 6.36, 2.2], [3.89, 5.44, 2.22], [7.77, 5.4, 4.43], [5.19, 7.23, 4.44], [2.6, 6.32, 4.44], [6.49, 6.27, 6.67], [1.31, 7.19, 6.68], [3.9, 5.36, 6.67], [2.61, 6.24, 8.9], [5.2, 7.14, 8.91], [7.78, 5.32, 8.92], [3.92, 5.27, 11.13], [6.5, 6.19, 11.15], [9.08, 7.12, 11.14], [5.2, 7.04, 13.37], [2.67, 6.17, 13.33], [7.79, 5.29, 13.39], [3.95, 5.62, 15.73], [9.06, 6.7, 15.72], [6.48, 7.48, 15.74], [2.62, 7.5, 18.01], [5.18, 6.56, 17.99], [7.77, 5.67, 18.0], [3.88, 5.61, 20.22], [6.47, 7.45, 20.23], [9.06, 6.54, 20.22], [5.18, 6.49, 22.46], [10.35, 7.4, 22.46], [7.76, 5.58, 22.47], [3.88, 5.53, 24.68], [9.05, 6.45, 24.7], [6.47, 7.36, 24.7], [1.3, 10.02, 2.2], [6.48, 9.1, 2.2], [3.89, 8.19, 2.22], [7.77, 8.15, 4.43], [5.19, 9.97, 4.44], [2.6, 9.06, 4.44], [6.49, 9.02, 6.67], [1.31, 9.94, 6.68], [3.9, 8.1, 6.68], [2.61, 8.98, 8.91], [5.2, 9.89, 8.91], [7.78, 8.06, 8.91], [3.9, 8.02, 11.13], [6.49, 8.93, 11.13], [9.1, 9.85, 11.1], [5.17, 9.79, 13.35], [2.6, 8.91, 13.38], [7.78, 8.02, 13.39], [3.92, 8.39, 15.72], [9.02, 9.44, 15.72], [6.29, 10.16, 15.75], [2.59, 10.24, 17.99], [5.16, 9.29, 18.02], [7.75, 8.41, 17.97], [3.88, 8.36, 20.23], [6.48, 10.2, 20.21], [9.05, 9.28, 20.21], [5.18, 9.24, 22.46], [10.35, 10.14, 22.46], [7.76, 8.32, 22.46], [3.88, 8.28, 24.68], [9.05, 9.19, 24.7], [6.47, 10.11, 24.7], [7.58, 0.57, 15.1]]}, "notes_on_the_results": {"doubts": ["For C as an interstitial, at the boundary: at its highest point along [1-12] the two sides have sheared by 0.4 Å, which one defect couldn't do to a wide boundary, so that barrier may depend on the cell's width."]}, "run_times": ["search for forms and paths on the learned potential PET-MAD, 17 runs (128 to 157 atoms): 2 to 2,170 s each on 8 vCPUs (AMD EPYC, Intel Xeon).", "search for forms and paths on the learned potential PET-MAD (157 atoms): 7,417 s on 16 vCPUs (AMD EPYC).", "force constants on the learned potential PET-MAD, from which DFT's optimiser starts, 13 runs (156 to 157 atoms): 43 to 151 s each on 8 vCPUs (AMD EPYC, Intel Xeon).", "r²SCAN relaxations of forms, paths and saddles in the DFT code, 17 runs (156 to 157 atoms): 10 to 157 s each on one H100.", "r²SCAN single point, with a search for lower electronic states, in the DFT code, 15 runs (129 to 157 atoms): 33 to 64 s each on one H100.", "PBEsol stresses of the perfect crystal, for its lattice, in the DFT code (1 atoms): 4 s on 16 vCPUs (AMD EPYC).", "PBEsol single point, with a search for lower electronic states, in the DFT code, 6 runs (156 to 157 atoms): 27 to 38 s each on one H100.", "RPBE stresses of the perfect crystal, for its lattice, in the DFT code (1 atoms): 5 s on 16 vCPUs (AMD EPYC).", "RPBE single point, with a search for lower electronic states, in the DFT code, 6 runs (156 to 157 atoms): 25 to 36 s each on one H100.", "r²SCAN relaxations of forms, paths and saddles in the DFT code, 3 runs (128 to 129 atoms): 178 to 253 s each on 8 vCPUs (AMD EPYC).", "r²SCAN single point, with a search for lower electronic states, in the DFT code, 2 runs (128 atoms): 259 to 277 s each on 16 vCPUs (AMD EPYC).", "PBEsol single point, with a search for lower electronic states, in the DFT code, 3 runs (128 to 129 atoms): 14 to 18 s each on one H200.", "RPBE single point, with a search for lower electronic states, in the DFT code, 3 runs (128 to 129 atoms): 14 to 17 s each on one H200.", "r²SCAN single point, with a search for lower electronic states, in the DFT code (129 atoms): 34 s on one H200.", "PBEsol single point, with a search for lower electronic states, in the DFT code (128 atoms): 101 s on 16 vCPUs (AMD EPYC).", "RPBE single point, with a search for lower electronic states, in the DFT code (128 atoms): 89 s on 16 vCPUs (AMD EPYC)."]}